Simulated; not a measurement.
{"formula": "Tl3Mn2Cl2F5", "space_group": "I4/mmm", "property": "effective masses", "method": {"name": "r²SCAN+U+rVV10 without spin–orbit coupling or phonons, as the bare bands' conductivity masses, averaged over each edge's carriers at 300 K", "program": "The DFT code and BoltzTraP2 26.3.1", "known_error": "We have no test on magnets, whose masses depend strongly on the functional and the U."}, "notes": ["A carrier's mass is the harmonic mean over directions.", "The distance to the next band is the least at one k-point, among the states within 0.1 eV of the edge.", "Spin–orbit coupling on its heavy atoms can change the masses markedly.", "Spin–orbit coupling splits a degenerate valence top, and can make the holes' density-of-states mass lighter.", "The moments are held in their order, which a real crystal may have lost at 300 K. Another order, even of nearly the same energy, can halve or double a heavy mass.", "Values are capped at 50 mₑ. A heavier mass is only rough, and the interpolation's noise can make it far too light.", "These masses can depend strongly on the U, and with the same U two codes differed by a quarter in one of our tests. Real carriers in such a crystal may hop as small polarons, which are left out.", "The remaining notes are on the crystal's structure and ground state.", "In our tests on five chlorides and bromides, the gap in r²SCAN with a U was up to 1.5 eV too narrow. We have tested no fluoride, whose gap may be several eV too narrow.", "With spin–orbit coupling a gap in r²SCAN+U+rVV10 is usually too narrow, so it needn't be nearer the real one than the gap without.", "r²SCAN+U+rVV10 can choose the wrong magnetic order, or give one to a crystal that really has none."], "structure": {"cell": {"a": 4.31, "c": 23.944}, "sites": [["Tl", "2a", 0, 0, 0], ["Tl", "4e", 0, 0, 0.1712], ["Mn", "4e", 0, 0, 0.4133], ["Cl", "4e", 0, 0, 0.3062], ["F", "2b", 0, 0, 0.5], ["F", "8g", 0, 0.5, 0.0846]], "relaxed_in": "r²SCAN+U+rVV10 (U = 1.7 eV on Mn)", "starting_structure": "a calculated one from the Alexandria database"}, "values": {"electron_mass_mₑ": 0.58, "electron_masses_by_direction_mₑ": {"in the ab plane": 0.76, "along c": 0.4}, "electron_density_of_states_mass_mₑ": 0.63, "effective_density_of_conduction_states_at_300_K_per_cm3": 1.3e+19, "distance_to_the_next_conduction_band_of_its_spin_eV": 1.36, "hole_mass_mₑ": 0.84, "hole_masses_by_direction_mₑ": {"in the ab plane": 0.56, "along c": "over 50"}, "hole_density_of_states_mass_mₑ": 3.0, "effective_density_of_valence_states_at_300_K_per_cm3": 1.3e+20, "distance_to_the_next_valence_band_of_its_spin_eV": 0.0}, "ground_state": {"method": "r²SCAN+U+rVV10", "program": "dft", "energy_above_hull_meV_per_atom": 17, "magnetic_order": "antiferromagnetic"}, "notes_on_the_results": {"notes": ["Holes: 0.56 mₑ in the ab plane and 960 along c, with a harmonic mean of 0.84. Their density-of-states mass, with all bands and valleys, is 3.03 mₑ. Two bands of one spin meet at the edge, to within 5 meV.", "The magnetic cell is twice as large as the crystal's primitive cell. That folds the bands, so the next band can be the same one, brought from another wavevector."]}, "run_times": {"this_property": ["r²SCAN+U+rVV10 single point with band energies, 6 runs (24 atoms, 100 k-points, spin-polarised): from 10 s (bands at 1 k-point) to 3.0 min (bands at 320 k-points) on 16 vCPUs, summing to 10 min.", "BoltzTraP2, band interpolation and Boltzmann transport (24 atoms, 16 bands, 423 irreducible k-points): 6 s on 4 vCPUs (AMD EPYC).", "Together these used 2.8 vCPU-hours."]}}